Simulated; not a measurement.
{"formula": "AlF3", "space_group": "R-3c", "property": "a dopant's or impurity's charge states, levels and formation energy", "of": {"defect": "Er on Al's site"}, "series": ["Guests on Al's site in AlF3 (R-3c)", "Er on Al's site in different crystals"], "results": {"r²SCAN": {"method": {"name": "r²SCAN supercell at one k-point, searched from several starting structures in PBEsol, corrected for its size, and set against HSE06's band edges, with the energies of the states that are stable or nearly so from a larger supercell of 152 atoms, with the 4f electrons of Er held in the core, as many as Er³⁺ has", "program": "VASP 6.6.1 for the supercells and the alignment of the band edges, and our DFT code for the host's permittivities, gap in HSE06 and competing phases, with our own scripts for the search, the relaxations and the size correction", "known_error": "As it's run here, against 16 measured levels of s and p elements on a site (12 in Si or Ge), this method was 0.09 eV off on average, or 7% of the gap (34% at worst), where guessing mid-gap is 31% off. That passed our mark. It gave no value for 2 more. The tests of the method as it's run here weren't blind: the calculation, and our rules for which values count, were refined after results on those cases had been seen, though nothing was fitted to them. Any level at which the 4f shell of Er gains or loses an electron is missing, and so is any charge that needs one. Localised holes have come out as much as 0.8 eV too deep, which for Zn in Ga₂O₃ was 108% of the measured depth. Formation energies were checked only for 8 interstitial 3d metals in Si, and were 0.43 eV (16%) from measured ones on average, and mostly too low.", "formation_energies": "They are VASP's, all raised by 0.37 eV, which is our DFT code's difference from it on single points at a charge of 0, each with its own elements. That is because VASP's PAW files here are lighter. The codes' difference can change with the guest's valence and bonds, so at another charge most of that shift may not apply."}, "values": {"host_band_gap_in_HSE06_eV": 10.52, "stable_charges": [1, 0], "transition_levels": [{"charges": "+1/0", "rests_on": "the carrier's orbital in the distorted cell without it, which avoids self-interaction", "above_valence_band_eV": 1.85, "below_conduction_band_eV": 8.67, "kind": "hole localised at the defect"}], "formation_energy_with_fermi_level_at_valence_band_top_eV": {"+1": -2.57, "0": -0.72}, "formation_energy_with_fermi_level_in_mid_gap_eV": -0.72, "growth_for_these_energies": {"chemical_potentials_from_elements_at_0_K_eV": {"Er": 0.0, "Al": 0.0}}, "unpaired_electrons_outside_4f_shells": {"+1": 1, "0": 0}, "capture_of_a_carrier": {"charge_before": 1, "captures": "electron", "zero_phonon_line_eV": 8.67, "relaxation_energy_eV": 2.58, "mean_phonon_energy_meV": 64, "huang_rhys_factor": 40.6, "classical_barrier_to_nonradiative_capture_eV": 3.58, "emission_peak_if_radiative_eV": 6.08, "emission_width_at_300_K_eV": 1.04}}, "bader_charges": {"method": "Bader's partition of r²SCAN's density in our DFT code, on VASP's structures and spins, in units of e. They are usually much smaller than formal charges.", "by_the_cell's_charge": {"0": {"guest": 2.4, "atom_that_it_replaces": 2.66, "nearest_neighbours": [{"element": "F", "count": 6, "mean_charge": -0.84, "in_the_perfect_crystal": -0.89}]}}}, "second_code": {"method": "Our DFT code repeated the stable states in r²SCAN as single points on VASP's structures and spins, with its own PAW files and its own energies of the elements. It then searched each for a lower electronic state, with the spin free and the atoms held. The structures, the band edges, any change in a larger supercell and any hydrogen-like estimate are taken from the first calculation, so those aren't checked. For a localised carrier only the closed shell at its structure was repeated, since its energy is taken from that.", "levels_above_valence_band": {"(+1/0)": {"VASP_eV": 1.85, "dft_eV": 1.85, "difference_as_percent_of_the_gap": 0.1}}, "formation_energy_from_the_elements_in_mid_gap": {"VASP_eV": -1.09, "dft_eV": -0.72, "difference_as_percent": 33.8}, "search_by_charge": {"0": "It found no state more than 0.05 eV lower."}}}, "HSE06": {"method": {"name": "HSE06 supercell at one k-point, with the atoms relaxed from where r²SCAN left them after a search in PBEsol, and also from where the other hybrid did, and corrected for its size, with r²SCAN's changes of energy in a larger supercell of 152 atoms, with the 4f electrons of Er held in the core, as many as Er³⁺ has", "program": "Our DFT code, after the semilocal runs in VASP 6.6.1, with our own scripts for the search, the relaxations and the size correction", "known_error": "As it's run here, against 18 measured levels of s and p elements on a site (13 in Si or Ge), this method was 0.08 eV off on average, or 9% of the gap (36% at worst), and mostly too high, where guessing mid-gap is 32% off. That passed our mark. The tests of the method as it's run here weren't blind: the calculation, and our rules for which values count, were refined after results on those cases had been seen, though nothing was fitted to them. Any level at which the 4f shell of Er gains or loses an electron is missing, and so is any charge that needs one. It usually binds a localised hole less deeply than the study in r²SCAN does."}, "values": {"stable_charges": null, "transition_levels": null}}, "DD-RSH-CAM": {"method": {"name": "DD-RSH-CAM supercell at one k-point, with the atoms relaxed from where r²SCAN left them after a search in PBEsol, and corrected for its size, with r²SCAN's changes of energy in a larger supercell of 152 atoms, with the 4f electrons of Er held in the core, as many as Er³⁺ has", "program": "Our DFT code, after the semilocal runs in VASP 6.6.1, with our own scripts for the search, the relaxations and the size correction", "known_error": "As it's run here, against 16 measured levels of s and p elements on a site (13 in Si or Ge), this method was 0.10 eV off on average, or 10% of the gap (42% at worst), and mostly too high, where guessing mid-gap is 31% off. That passed our mark. It gave no value for 2 more. The tests of the method as it's run here weren't blind: the calculation, and our rules for which values count, were refined after results on those cases had been seen, though nothing was fitted to them. Any level at which the 4f shell of Er gains or loses an electron is missing, and so is any charge that needs one. Localised holes have come out over 1 eV too deep, which for Li in MgO is over 150% of the measured depth."}, "values": {"host_band_gap_eV": 15.53, "stable_charges": [1, 0], "transition_levels": [{"charges": "+1/0", "above_valence_band_eV": 3.35, "below_conduction_band_eV": 12.17}], "capture_of_a_carrier": {"charge_before": 1, "captures": "electron", "zero_phonon_line_eV": 12.17, "relaxation_energy_eV": 2.83, "mean_phonon_energy_meV": 58, "huang_rhys_factor": 49.2, "classical_barrier_to_nonradiative_capture_eV": 7.72, "emission_peak_if_radiative_eV": 9.34, "emission_width_at_300_K_eV": 1.06}}}}, "agreement": "The functionals r²SCAN and DD-RSH-CAM agree that this defect can turn positive (a donor level), and that it is stable at a charge of +1 and 0. A level counts here however deep it is, and needn't dope the crystal. The defect has no settled list of charges in HSE06. The one level that can be compared is (+1/0): r²SCAN and DD-RSH-CAM put it 18% and 22% of the way up their gaps, and differ by 4% of the gap. Levels that aren't settled in HSE06 are left out of this comparison, and may differ more. These results aren't independent: the hybrids start from r²SCAN's structures and spins, or from each other's, and try no other charge, and r²SCAN takes HSE06's band edges.", "formation_energy_from_the_elements_in_mid_gap": {"about": "The guest comes from its element at 0 K, and any atom that it replaces returns to its own, so no compound limits their chemical potentials. The Fermi level is in the middle of HSE06's gap, and each method has its own lowest charge there. The elements have r²SCAN's structures and magnetic orders in each method, but for weak moments and moves worth under 0.05 eV, and any change that r²SCAN found in a larger supercell is added in each. Unless it's noted otherwise, the r²SCAN and rev-vdW-DF2 values are VASP's, shifted by our DFT code's difference from it on single points in r²SCAN. The HSE06 value comes from the same code and supercells as its levels, with no dispersion forces. The rev-vdW-DF2 value comes from single points in VASP on r²SCAN's structures and spins, at each charge within 0.5 eV of the lowest in r²SCAN. HSE06's and rev-vdW-DF2's formation energies haven't been checked against measurements. The shift of VASP's values is 0.37 eV upwards. The 4f electrons of Er are held in the core, in the metal too, which may move all these values alike by some tenths of an eV.", "r²SCAN": {"program": "VASP, shifted towards our DFT code", "charge": 0, "energy_eV": -0.72}, "HSE06": {"no_value": "It isn't settled in this method."}, "rev-vdW-DF2": {"program": "VASP, shifted towards our DFT code", "charge": 0, "energy_eV": -0.74}, "agreement": {"on_the_sign": "they agree", "spread_eV": 0.02, "spread_as_percent_of_the_mean_size": 3}}, "explaining_quantities": {"about": "These are for the first supercell, and the charges that came out stable, except those whose energy is only an estimate. Each functional relaxes from the last one's structure, and stops once it's predicted to gain under 8 meV more (16 in r²SCAN, after its first step), so distances may be a few hundredths of an Å off its own minimum, or still the last one's. One k-point can split bonds that should be equal, by as much as 6% for a soft centre in a narrow gap, and so a splitting of that size doesn't show a real distortion. A guest's move off its site may be false too. Orbitals are Kohn–Sham ones at the supercell's one k-point, which misses the band edges, and count from that functional's own valence-band top with no correction for the cell's charge, so they aren't transition levels. The nearest atoms needn't all be bonded.", "host_band_edges_on_r²SCAN's_structure_with_the_mean_potentials_aligned": {"r²SCAN": {"valence_band_top_eV": 0.0, "conduction_band_bottom_eV": 9.08}, "HSE06": {"valence_band_top_eV": -1.18, "conduction_band_bottom_eV": 9.34}}, "host_static_permittivity_in_r²SCAN_principal_values": [4.7, 4.7, 5.0], "r²SCAN": {"moments_and_shares": "within VASP's atomic spheres", "nearest_atoms_of_the_replaced_atom_Å": {"F": [1.8, 1.8, 1.8, 1.8, 1.8, 1.8]}, "by_charge": {"+1": {"nearest_atoms_Å": {"F": [2.07, 2.07, 2.07, 2.08, 2.09, 2.24]}, "guest_off_its_site_Å": 0.06, "largest_move_of_a_host_atom_Å": 0.54, "percent_of_the_trapped_carrier_on_the_guest": 3}, "0": {"nearest_atoms_Å": {"F": [2.1, 2.1, 2.1, 2.1, 2.1, 2.1]}, "guest_off_its_site_Å": 0.0, "largest_move_of_a_host_atom_Å": 0.35, "the_cell's_moment_μB": 0, "highest_filled_orbital": {"eV": 0.11, "percent_on_the_guest": 0}, "lowest_empty_orbital": {"eV": 9.8, "percent_on_the_guest": 6}}}}, "HSE06": {"moments_and_shares": "Hirshfeld's and Voronoi's, in our DFT code", "nearest_atoms_of_the_replaced_atom_Å": {"F": [1.8, 1.8, 1.8, 1.8, 1.8, 1.8]}, "by_charge": {"0": {"is_settled": false, "nearest_atoms_Å": {"F": [2.1, 2.11, 2.1, 2.11, 2.11, 2.11]}, "guest_off_its_site_Å": 0.0, "largest_move_of_a_host_atom_Å": 0.36, "the_cell's_moment_μB": 0, "highest_filled_orbital": {"eV": 0.11, "percent_on_the_guest": 0}, "lowest_empty_orbital": {"eV": 11.26, "percent_on_the_guest": 1}}}}, "DD-RSH-CAM": {"moments_and_shares": "Hirshfeld's and Voronoi's, in our DFT code", "nearest_atoms_of_the_replaced_atom_Å": {"F": [1.77, 1.77, 1.77, 1.77, 1.77, 1.77]}, "by_charge": {"+1": {"nearest_atoms_Å": {"F": [2.08, 2.08, 2.08, 2.1, 2.11, 2.2]}, "guest_off_its_site_Å": 0.1, "largest_move_of_a_host_atom_Å": 0.6, "the_cell's_moment_μB": 1, "moment_on_the_guest_μB": 0.0, "highest_filled_orbital": {"eV": 0.14, "percent_on_the_guest": 0}, "lowest_empty_orbital": {"eV": 8.33, "percent_on_the_guest": 0}}, "0": {"nearest_atoms_Å": {"F": [2.09, 2.09, 2.09, 2.09, 2.09, 2.09]}, "guest_off_its_site_Å": 0.0, "largest_move_of_a_host_atom_Å": 0.41, "the_cell's_moment_μB": 0, "highest_filled_orbital": {"eV": 0.09, "percent_on_the_guest": 0}, "lowest_empty_orbital": {"eV": 16.22, "percent_on_the_guest": 1}}}}}, "structure": {"host": {"relaxed_in": "r²SCAN", "relaxed_by": "our DFT code", "cell": {"a": 4.884, "c": 12.484}, "sites": [["Al", "6b", 0, 0, 0], ["F", "18e", 0.4135, 0, 0.25]], "starting_structure": "a measured one from the Crystallography Open Database"}, "defect_in_r²SCAN": {"supercell_vectors_Å": [[-4.884, -8.459, 0.0], [-9.768, 0.0, 0.0], [-4.884, -2.82, -8.323]], "the_16_nearest_atoms_from_the_guest_by_charge_Å": {"+1": [["F", 0.67, 1.61, 1.11], ["F", 1.05, -1.37, 1.13], ["F", -1.7, -0.18, 1.16], ["F", -1.01, 1.33, -1.23], ["F", 1.68, 0.28, -1.21], ["F", -0.68, -1.83, -1.1], ["F", -1.41, 3.11, 0.98], ["F", 3.41, -0.34, 0.96], ["F", -2.04, -2.74, 0.99], ["F", -3.39, 0.38, -1.03], ["Al", -0.01, 2.89, 2.13], ["Al", 2.53, -1.45, 2.09], ["Al", -2.53, -1.38, 2.14], ["F", 1.48, -3.09, -1.13], ["Al", -2.49, 1.47, -2.18], ["F", -0.97, 1.7, 3.05]], "0": [["F", -1.72, -0.2, 1.19], ["F", 1.72, 0.21, -1.19], ["F", -0.68, -1.59, -1.19], ["F", -1.03, 1.38, -1.19], ["F", 1.04, -1.38, 1.19], ["F", 0.68, 1.59, 1.19], ["F", -2.01, -2.77, 1.0], ["F", 2.01, 2.77, -1.0], ["F", 1.39, -3.12, -1.0], ["F", -1.39, 3.12, 1.0], ["F", -3.4, 0.36, -1.0], ["F", 3.41, -0.36, 1.0], ["Al", -2.52, -1.44, 2.14], ["Al", 2.52, 1.44, -2.13], ["Al", -0.02, -2.9, -2.14], ["Al", -2.5, 1.46, -2.14]]}}}, "notes": {"on all the methods": ["Charges from +2 to −2 were calculated, in a supercell of 64 atoms whose images lie 9.8 Å apart. There, at one mean-value k-point, away from Γ, VASP relaxed 21 defect structures with PBEsol, and then, with r²SCAN, the best at each charge that the defect held. A relaxation stops, often at its first step in the second functional, once it is predicted to gain under 4 meV more in the first or 8 meV in the second (16 after its first step), and that gain is counted. One that runs out of steps may have up to 50 meV left. The size correction (after Kumagai and Oba) uses a static permittivity of 4.7 to 5.0 by axis. Of the structures in PBEsol, 4 began from random distortions, at a charge of 0. Where PBEsol left other forms near the best there, the lowest few were relaxed in r²SCAN too. That stage found no clearly lower state that is counted.", "An electron that might trap itself beside it wasn't sought.", "Every value leaves out spin–orbit coupling, which in r²SCAN hardly changes the host's gap.", "The host was relaxed with its symmetry kept. On a coarser k-mesh that both codes took, VASP's gap with the supercell's PAW files differs from our DFT code's in HSE06 by −0.041 eV (−0.4%), and in DD-RSH-CAM by −0.172 eV (−1.1%). The conduction-band bottom is set by our DFT code's gap, so depths below it from VASP's cells would change by as much against VASP's own.", "DD-RSH-CAM's share of exact exchange comes from the electronic permittivity in r²SCAN, and wasn't made self-consistent. Fitted to the screening in the random-phase approximation on r²SCAN's bands, its inverse range is 1.55 Å⁻¹.", "The search can still miss a lower structure. In 91 settled defects of a random sample, twelve further random starting structures at each charge that they held lowered the least energy at some Fermi level by over 0.1 eV in 11, in r²SCAN's first supercell. The median of those falls was 0.4 eV (17% of the gap), and the largest 1.9 eV. Counting unstable charges too, 27 of 424 states fell by over 0.1 eV. This record's values include no such further random structures.", "To scale any error here, 0.1 eV is 0.95% of this crystal's gap in HSE06. The tests and other runs of ours that the methods' notes cite mostly used earlier builds of the programs."], "on r²SCAN": ["Aligned by the mean electrostatic potential, HSE06's valence-band top lies 1.18 eV below r²SCAN's, and its conduction-band bottom 0.26 eV above r²SCAN's, whose gap is 9.08 eV with the supercell's settings. Unless it is said below, a deep level stays put while those edges move, so its depth changes by that edge's shift.", "With r²SCAN, VASP also relaxed the states that are stable or nearly so in a larger supercell, of 152 atoms whose images lie 12.5 Å apart, and corrected them likewise. That changed their energies by +0.04 eV at +1 with the hole trapped and −0.05 eV at 0. The results include those changes, while the structures and the relaxation that follows a capture are the first cell's. Any other charge takes the change of the nearest one that was repeated without a trapped carrier. Counting from the valence-band top, the first cell alone gave (+1/0) at 1.94 eV.", "At the level (+1/0) the hole is localised on a single F (one with 2 Al neighbours). Its energy is taken from the orbital that it empties, in the distorted cell with that orbital filled, since r²SCAN would spread it out, and moves with the valence-band top from r²SCAN to HSE06.", "At a charge of 0, it has 6 F at 2.10 Å, where Al had 6 F at 1.80 Å. At a charge of +1 the defect has the localised hole. 70% of its orbital is on one F, with 24% on another F nearby. The first F's 2 bonds to Al, of 1.81 Å, lengthen by between 0.17 and 0.23 Å.", "At a charge of +1 the defect can capture an electron from the conduction-band bottom, which frees 8.67 eV. The atoms then move, by 3.1 amu^½ Å in mass-weighted distance, and give 2.58 eV to phonons, so the emission peaks at 6.08 eV. Of that relaxation, 0.65 eV is the correction for the cell's size, mostly for the ions' polarisation beyond it. The motion and its forces are only those within the cell. By the forces that set off that motion, the phonons' mean energy is 64 meV, and so the Huang–Rhys factor is 41. That makes the band 0.95 eV wide at half its height in the cold, and 1.04 eV at 300 K. The two states' parabolas cross 3.6 eV up, which is the classical barrier to capture without light. Any error in HSE06's gap passes into these energies. Stiff modes rule the phonons' mean energy, so the Huang–Rhys factor is a lower bound. This isn't the light of a transition within Er's own d or f shells, which wasn't calculated. In our tests of an earlier version of this method in GaN, emission peaks were 0.15 to 0.9 eV too low, or 4 to 26% of its gap.", "The 4f electrons of Er are held in the core, so any band edge, level or trapping that they would bring is left out.", "By this method a hole also traps itself in the perfect crystal, by 1.62 eV, so no more than the rest of its depth binds it to the defect.", "The supercell's shape and volume were held, and the strain around this Er reaches its images, so the formation energies may be too high or too low.", "HSE06 often makes so wide a gap too narrow, by a few tenths of an eV or, in the widest, by over 2 eV, so levels may lie further from one edge or both than is given, and one just inside the true gap may be missed. The edges' error also passes into the formation energies of charged states, and of those with a shallow or localised carrier.", "The formation energies count from the elements at 0 K, and not from a real growth, since a compound that limits that is held out so that predictions can be checked on it. So they don't tell how readily the defect forms, and may be below zero.", "Only the nearest neighbours are listed, so longer bonds may be left out."], "on HSE06": ["Our DFT code then relaxed the perfect cell and three of the defect's structures in HSE06, on the same lattice. The perfect cell's atoms moved by up to 0.01 Å, which gained 0.02 eV, and the defect's structures were given the same moves beforehand. The valence-band top and the gap of 10.54 eV are HSE06's by our DFT code for the crystal's own cell, whose atoms were relaxed likewise, but on a k-mesh and with its symmetry kept. That widened the gap by 0.03 eV.", "At each structure's end our DFT code searched for a lower electronic state, with the net spin free. The atoms were held in that search, so it can miss a state that is lower only once they have moved. For the states that count it found none more than 0.03 eV lower.", "At a charge of +1 the defect was also relaxed from the structure and spin that it has in DD-RSH-CAM, which gave no clearly lower state that it holds tightly.", "With r²SCAN, VASP also relaxed the states that are stable or nearly so in a larger supercell, of 152 atoms whose images lie 12.5 Å apart, and corrected them likewise. That changed their energies by +0.04 eV at +1 and −0.05 eV at 0. HSE06 wasn't run in that cell, and its energies at those charges are given the same changes. Any other charge takes the change of the nearest one that was repeated without a trapped carrier. Where its own hole is spread and not trapped, that state takes the change of the one without it.", "Its levels in HSE06 aren't settled, since the study in r²SCAN, with self-interaction taken out, traps a hole on it, and the hybrid binds it less than that study does, and by under 0.6 eV if at all, starting from a structure from that study.", "Counting from the valence-band top, the study from r²SCAN's energies, in HSE06's gap of 10.52 eV on r²SCAN's structure, has (+1/0) at 1.85 eV. That study's energy at a charge of +1 isn't plain r²SCAN's, whose self-interaction tends to spread a carrier. The trapped hole's energy is taken from its orbital, as calculated in the same structure without that carrier.", "These further numbers aren't settled. By HSE06's own states, at +1 and 0, (+1/0) lies 0.12 eV above the valence-band top."], "on DD-RSH-CAM": ["Our DFT code then relaxed the perfect cell and two of the defect's structures in DD-RSH-CAM, on the same lattice. The perfect cell's atoms moved by up to 0.14 Å, which gained 0.98 eV, and the defect's structures were given the same moves beforehand. The valence-band top and the gap of 15.53 eV are DD-RSH-CAM's by our DFT code for the crystal's own cell, whose atoms were relaxed likewise, but on a k-mesh and with its symmetry kept. That widened the gap by 0.12 eV. DD-RSH-CAM's share of exact exchange falls from 100% at short range to 51% at long range, which is the inverse of the crystal's electronic permittivity, and is half way between at 0.3 Å.", "At each structure's end our DFT code searched for a lower electronic state, with the net spin free. The atoms were held in that search, so it can miss a state that is lower only once they have moved. For the states that count it found none more than 0.03 eV lower.", "With r²SCAN, VASP also relaxed the states that are stable or nearly so in a larger supercell, of 152 atoms whose images lie 12.5 Å apart, and corrected them likewise. That changed their energies by +0.04 eV at +1 and −0.05 eV at 0. DD-RSH-CAM wasn't run in that cell, and its energies at those charges are given the same changes. Any other charge takes the change of the nearest one that was repeated without a trapped carrier. Where its own hole is spread and not trapped, that state takes the change of the one without it.", "As the Fermi level rises through the gap, the defect's charge goes from +1 to 0. (+1/0) lies 3.35 eV above the valence-band top and 12.17 eV below the conduction-band bottom. No negative state was found to be stable in the gap.", "Counting from the valence-band top, the study from r²SCAN's energies, in HSE06's gap of 10.5 eV, has (+1/0) at 1.85 eV. That puts (+1/0) 8.67 eV below HSE06's conduction-band bottom. That study's energy at a charge of +1 isn't plain r²SCAN's, whose self-interaction tends to spread a carrier. The trapped hole's energy is taken from its orbital, as calculated in the same structure without that carrier.", "At a charge of 0, it has 6 F at 2.09 Å, where Al had 6 F at 1.77 Å. At a charge of +1, with one unpaired electron and 90% of the atoms' spin on one F, it has 6 F at 2.08 to 2.20 Å, where Al had 6 F at 1.77 Å.", "The defect's own relaxation in DD-RSH-CAM gained 0.39 eV at +1 and 0.17 eV at 0. With self-interaction taken out, the study in r²SCAN traps a hole 1.85 eV from the valence-band top, at a charge of +1. Methods can differ by half an eV or more on such a carrier, even on one structure.", "At a charge of +1 the defect can capture an electron from the conduction-band bottom, which frees 12.17 eV. The atoms then move, by 3.9 amu^½ Å in mass-weighted distance, and give 2.83 eV to phonons, so the emission peaks at 9.34 eV. Of that relaxation, 0.57 eV is the correction for the cell's size, mostly for the ions' polarisation beyond it. The motion and its forces are only those within the cell. By the forces that set off that motion, the phonons' mean energy is 58 meV, and so the Huang–Rhys factor is 49. That makes the band 0.95 eV wide at half its height in the cold, and 1.06 eV at 300 K. The two states' parabolas cross 7.7 eV up, which is the classical barrier to capture without light. Any error in DD-RSH-CAM's gap passes into these energies. Stiff modes rule the phonons' mean energy, so the Huang–Rhys factor is a lower bound. This isn't the light of a transition within Er's own d or f shells, which wasn't calculated. This hybrid's light, as it's calculated here, wasn't checked against measurement.", "The 4f electrons of Er are held in the core, so any band edge, level or trapping that they would bring is left out.", "In our tests on seven alkali halides, DD-RSH-CAM's gap was within 0.45 eV of the measured one in five, and 0.8 and 1.3 eV too wide in the two fluorides. So this gap may be too wide, and levels may lie nearer one edge or both than is given.", "The search can miss holes that are trapped on separate anions, and the hybrid was given a further start for them only where its notes say so, on one choice of atoms. So a state with several holes may lie lower than any here, by some tenths of an eV or more, which would move or add levels on the valence band's side.", "Only the nearest neighbours are listed, so longer bonds may be left out."]}, "run_times": ["HSE06 single point, with a search for lower states, in our DFT code (64 atoms): 109 s on 8 vCPUs (AMD EPYC).", "HSE06 relaxation, with a search for lower states, in our DFT code, 4 runs (64 atoms): 71 to 660 s each on 8 vCPUs (AMD EPYC).", "HSE06 band edges of the host in our DFT code (8 atoms): 6 s on 16 vCPUs (AMD EPYC).", "HSE06 relaxation of the host's own cell in our DFT code (8 atoms): 19 s on 8 vCPUs (AMD EPYC).", "HSE06 band edges of the host in our DFT code (8 atoms): 10 s on 8 vCPUs (AMD EPYC).", "DD-RSH-CAM single point, with a search for lower states, in our DFT code, 2 runs (64 atoms): 83 to 190 s each on 8 vCPUs (AMD EPYC).", "DD-RSH-CAM relaxation, with a search for lower states, in our DFT code, 3 runs (64 atoms): 182 to 978 s each on 8 vCPUs (AMD EPYC, Intel Xeon).", "DD-RSH-CAM band edges of the host in our DFT code (8 atoms): 11 s on 16 vCPUs (AMD EPYC).", "DD-RSH-CAM relaxation of the host's own cell in our DFT code (8 atoms): 32 s on 8 vCPUs (AMD EPYC).", "DD-RSH-CAM band edges of the host in our DFT code (8 atoms): 18 s on 8 vCPUs (AMD EPYC).", "r²SCAN single point, with a search for lower states, in our DFT code, 3 runs (64 atoms): 21 to 45 s each on 8 vCPUs (AMD EPYC).", "r²SCAN single point of a reference in our DFT code, 2 runs (1 to 2 atoms): 3 to 18 s each on 8 vCPUs (AMD EPYC, Intel Xeon)."]}